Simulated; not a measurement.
{"formula": "RbAuI3", "space_group": "C2/m", "property": "point defect", "of": {"defect": "Au vacancy", "site": ["Au", "2a", 0, 0, 0]}, "method": {"name": "r²SCAN+rVV10 supercell at one k-point, searched from several starting structures in PBEsol, corrected for its size, and set against HSE06's band edges", "program": "VASP 6.6.1, with our DFT code for the band edges and the permittivity, and pydefect 0.10.1 for the correction"}, "notes": ["Charges from +3 to −1 were calculated, in a supercell of 50 atoms whose images lie 11.9 Å apart. There, at one mean-value k-point, away from Γ, VASP relaxed 17 defect structures with PBEsol, and then, with r²SCAN+rVV10, the best at each charge that the defect held. A relaxation stops, often at its first step in the second functional, once it is predicted to gain under 4 meV more in the first or 8 meV in the second, and that gain is counted. One that runs out of steps may have up to 50 meV left. The size correction (after Kumagai and Oba) uses a static permittivity of 6.8 to 17.4 by axis. Of two sites it is on the one that is lowest at a charge of +1, by 0.22 eV in PBEsol. Its other charges were started only there, and on another site its levels may differ.", "Only the nearest neighbours are listed, so longer bonds may be left out."], "caution": "Some of these results are doubtful; see the notes after them.", "values": {"stable_charges": null, "transition_levels": null, "formation_energy_with_fermi_level_at_valence_band_top_eV": null, "formation_energy_with_fermi_level_in_mid_gap_eV": null}, "structure": {"cell": {"a": 13.411, "b": 7.923, "c": 8.559, "beta": 119.11}, "sites": [["Rb", "4i", 0.2265, 0, 0.7223], ["Au", "2a", 0, 0, 0], ["Au", "2d", 0, 0.5, 0.5], ["I", "4i", 0.2221, 0, 0.1485], ["I", "8j", 0.0355, 0.2625, 0.3094]], "relaxed_in": "r²SCAN+rVV10", "starting_structure": "a measured one from the Crystallography Open Database"}, "ground_state": {"method": "r²SCAN+rVV10", "program": "our DFT code", "energy_above_hull_meV_per_atom": 0, "magnetic_order": "none"}, "notes_on_the_results": {"notes": ["The perfect crystal gains by a distortion that a defect or a carrier set off in another calculation, so it is probably unstable at 0 K, and these numbers are for the undistorted form.", "The band edges are HSE06's, by our DFT code, 0.9 eV apart. Aligned by the mean electrostatic potential, HSE06's valence-band top lies 0.24 eV below r²SCAN+rVV10's, and its conduction-band bottom 0.05 eV above r²SCAN+rVV10's, whose gap is 0.58 eV with the supercell's settings. These values leave out spin–orbit coupling, which narrows the ground state's gap by 0.07 eV. Unless it is said below, a deep level stays put while those edges move, so its depth changes by that edge's shift.", "The defect's levels aren't settled, since at a charge of +3 and +2 the whole cell rearranged. Started from the same rearrangement, the perfect supercell gains nothing that matters in PBEsol, so the rearrangement is the defect's own, and reaches too far for this cell.", "The study goes on without counting those runs of the defect, so none of the numbers below is settled. That leaves no calculated state at a charge of +3 and +2, though one there may be stable. It may lie far lower, so any formation energy below may be far too high, and any charge beyond those that were calculated is a guess. As the Fermi level rises through the gap, the defect's charge goes from +1 to −1. (+1/−1) isn't settled: at a charge of 0, not every starting structure settled in the search for a distortion that traps its electron. Whatever that state's energy, the charges +1 and −1 cross 0.58 eV above the valence-band top and 0.28 eV below the conduction-band bottom, so the donor level is at least that deep. The charge of −1 may not be stable at all, since the state at a charge of 0 may lie lower.", "At a charge of +1, one I atom nearby moves 1.0 Å away from the site, and then has 1 Au at 2.71 Å, while one other I atom moves 0.9 Å away from the site. At a charge of −1, its 2 nearest I (at first 2.61 Å away) move about 0.25 Å inwards.", "Formation energy, not settled: 0.65 eV with the Fermi level in mid-gap (0.22 eV at the valence-band top and 0.51 eV at the conduction-band bottom), with a chemical potential, counted from the element at 0 K, of 0.00 eV for Au, in equilibrium with elemental Au and solid RbI from the Materials Project. By these energies the crystal can't form from I₂ at 1000 K and 1 bar (−1.06 eV for I), so the growth that needs the least of that gas is taken, whether or not it is the best.", "At a charge of +3 and −1 at least one starting structure didn't settle, or rearranged the whole cell, and is left out. Not every starting structure settled in the search for a distortion that traps an electron at a charge of +1, so a lower state at a charge of 0 may have been missed.", "These further numbers aren't settled. A state at a charge of +3 isn't counted, since the whole cell rearranged. A state at a charge of 0 isn't counted, since a carrier might trap itself more deeply. A state at a charge of +2 isn't counted, since the whole cell rearranged, and some of the charge is in a band. If they are counted, then by r²SCAN+rVV10's own states, at +3, +2, +1, 0 and −1, (+3/+1) lies 0.36 eV above the valence-band top, the metastable (+1/0) lies 0.27 eV below the conduction-band bottom and the uncounted state at a charge of +2 misses being stable by 1.53 eV. A carrier in a wide orbital is counted from its band edge there, and moves with it from r²SCAN to HSE06. The energy of so spread a hole depends on the cell. At its one k-point, the perfect crystal's highest filled level lies 0.01 eV below the valence-band top. At a charge of 0 the search for a trapped electron found one that is bound by 0.39 eV, but its level reached the gap's other edge, where this method can't follow it. The distortion that traps the electron costs 0.24 eV, so that its light would peak at 0.23 eV.", "Another form of this crystal is 3 meV per atom lower, so this one may be unstable to a distortion that this supercell can't hold.", "The remaining notes are on the crystal's structure and ground state.", "In our tests on compounds of Rh, Ir, Pd, Pt or Au with oxygen or a halogen, so narrow a gap in r²SCAN+rVV10 was typically 45 to 65% narrower than HSE06's, which may itself be too wide."], "on_the_method": {"known_error": "This sort of defect wasn't checked systematically, but donors' levels deeper than 0.1 eV were 0.4 eV from measured ones on average, and anion vacancies' 0.6 eV; formation energies were 0.5 eV off for Schottky and Frenkel pairs, nearly all in halides, and a like calculation of neutral oxygen vacancies was 0.8 eV off."}}, "run_times": {"this_property": ["Our DFT code, r²SCAN single point, 2 runs (10 atoms): 11 s (24 k-points) and 30 s (100 k-points) on 4 vCPUs (AMD EPYC).", "Our DFT code, r²SCAN single point with band energies, 2 runs (10 atoms, 60 k-points): 12 s (bands at 59 k-points) and 18 s (bands at 118 k-points) on 16 vCPUs (AMD EPYC).", "Our DFT code, r²SCAN single point with band energies, 3 runs (10 atoms, 60 k-points): from 23 s (bands at 15 k-points) to 30 s (bands at 30 k-points) on 4 vCPUs (AMD EPYC), summing to 77 s.", "Our DFT code, HSE06 single point with band energies (10 atoms, 48 k-points, bands at 8 k-points): 2.6 min on 32 vCPUs (Intel Xeon).", "Our DFT code, r²SCAN single point with band energies (10 atoms, 48 k-points, bands at 4 k-points): 18 s on 4 vCPUs (AMD EPYC).", "Our DFT code, r²SCAN DFPT Γ-point phonons, permittivity and Born charges with their ground state (10 atoms, 100 k-points, 288-point k-mesh for the density and further k-points of its own for the field's response): 5.5 min on 16 vCPUs (Intel Xeon).", "pydefect, finite-size charge corrections, 22 runs: 2 to 4 s each on 4 vCPUs, summing to 55 s.", "Its runs, timed or not, include those on the perfect crystal, and any on an element, but not those behind its hull of competing phases."]}}